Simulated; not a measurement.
{"formula": "Ba6As3N", "space_group": "R-3", "property": "effective masses", "method": {"name": "r²SCAN+rVV10 without spin–orbit coupling or phonons, as the bare bands' conductivity masses, averaged over each edge's carriers at 300 K", "program": "The DFT code and BoltzTraP2 26.3.1", "known_error": "We have no test on bands as narrow as its holes', whose masses depend strongly on the functional, and whose real carriers often hop as small polarons, while in our tests the electrons' masses of 12 semiconductors were 8% off HSE06's."}, "notes": ["A carrier's mass is the harmonic mean over directions.", "The distance to the next band is the least at one k-point, among the states within 0.1 eV of the edge.", "A density-of-states mass gives the effective density of states at 300 K, and can lie under the conductivity mass where a band isn't parabolic.", "Coordinates of k are in the reciprocal axes of the conventional cell."], "caution": "The crystal's structure or ground state is in some doubt; see the notes after the results.", "structure": {"cell": {"a": 13.621, "c": 14.175}, "sites": [["Ba", "18f", 0.036, 0.1954, 0.3978], ["Ba", "18f", 0.0349, 0.1916, 0.904], ["As", "18f", 0.0524, 0.2723, 0.1765], ["N", "3a", 0, 0, 0], ["N", "3b", 0, 0, 0.5]], "relaxed_in": "r²SCAN+rVV10", "starting_structure": "a calculated one from the Alexandria database"}, "values": {"electron_mass_mₑ": 0.32, "electron_masses_by_direction_mₑ": {"in the ab plane": 0.31, "along c": 0.34}, "electron_density_of_states_mass_mₑ": 0.3, "effective_density_of_conduction_states_at_300_K_per_cm3": 4.2e+18, "conduction_bottom_at": "Γ", "distance_to_the_next_conduction_band_eV": 0.46, "hole_mass_mₑ": 12, "hole_masses_by_direction_mₑ": {"in the ab plane": 11, "along c": 18}, "hole_density_of_states_mass_mₑ": 11, "effective_density_of_valence_states_at_300_K_per_cm3": 8.8e+20, "valence_top_at": "zone-boundary point k = (0.5, 0.5, 0)", "distance_to_the_next_valence_band_eV": 0.03}, "ground_state": {"method": "r²SCAN+rVV10", "program": "dft", "energy_above_hull_meV_per_atom": 90, "magnetic_order": "none"}, "notes_on_the_results": {"notes": ["The remaining notes are on the crystal's structure and ground state.", "At its size, the gap in r²SCAN+rVV10 is typically 20 to 40% too narrow, by our tests, and can be under half the real one."]}, "run_times": {"this_property": ["r²SCAN+rVV10 single point with band energies, 6 runs (20 atoms, 54 k-points): from 13 s (bands at 15 k-points) to 77 s (bands at 320 k-points) on 16 vCPUs (AMD EPYC), summing to 4.5 min.", "BoltzTraP2, band interpolation and Boltzmann transport (20 atoms, 10 bands, 333 irreducible k-points): 6 s on 4 vCPUs (AMD EPYC).", "Together these used 73 vCPU-minutes."]}}